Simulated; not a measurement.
{"material": "Pnnm CuSe₂(010) on P6₃/mmc Ho(0001)", "family": "joints between two conductors", "design": {"substrate": "Ho", "film": "CuSe2", "fit": 1}, "method": "Our DFT code. r²SCAN+rVV10 with PAW at 480 eV and a dipole correction, on two stoichiometric slabs that meet at one interface, in vacuum. Each slab is about 12 Å thick. The learned potential PET-MAD, with D3, thins the strained film, relaxes each slab's far face, and searches the placings of a few stored endings. It moves a magnetic metal, and some other magnets, only as a whole, and those thin as a usual metal does. For up to three pairs of endings, DFT then relaxes up to 6 Å on each side of the interface, with the rest of the film rigid, and the same atoms of each slab alone. The values are those of the pair with the highest work of separation less the cost of its two cuts, which is the potential's less what the bare slabs gain in DFT. The crystals were relaxed once beforehand in VASP's r²SCAN+rVV10, and PET-MAD ranked their faces.", "check_against_measurements": {"summary": "The works were compared with published values for 30 pairs. The 6 pairs of solid elements, whose values rest on estimated surface energies, were 0.27 J/m² off (root mean square), but the 24 of a metal on a carbide, nitride or boride, mostly measured as liquid drops and then raised by 28% (the median by which the solid metals' calculated surface energies exceed their liquids' measured surface tensions), were 1.3 J/m² too high on average, and their differences hardly beat predicting none (1.15 against 1.26 J/m²). The work functions of 41 faces, nearly all of elements, were 0.31 eV off, and 0.11 eV too low on average. Works between other compounds, and the distance, are unchecked. About a fifth of the library was added after this comparison: most of its magnets, ordered alloys and semimetals, every crystal of over 24 atoms, and those with Pr, Nd or a noble gas.", "properties": {"work of separation": {"bar": "missed, with an error in a change of 1.18 J/m², against a bar of 0.45 and 1.44 for predicting no change", "least_change_taken_as_resolved": "1.45 J/m²"}, "contact potential": {"bar": "missed, with an error in a change of 0.41 eV, against a bar of 0.30 and 0.82 for predicting no change", "least_change_taken_as_resolved": "0.45 eV"}}}, "known_limit": "Where our DFT code holds a lanthanide's 4f shell in the core, it uses pslibrary's PAW files with an added f projector. That projector was set by agreement with VASP, so a repeat in VASP isn't wholly independent.", "no_result": "In the learned potential PET-MAD the two crystals' atoms mix at once, so the search found no abrupt interface."}